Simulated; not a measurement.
{"formula": "HgCdS2", "space_group": "Pmn2_1", "property": "piezoelectric response", "method": {"name": "r²SCAN+rVV10, from the Berry phases and stresses of strained cells, the Born charges and the vibrations at Γ, at 0 K, with the response to a field in r²SCAN", "program": "dft", "known_error": "In our tests of r²SCAN on three crystals like wurtzite, d₃₃ was 2 to 20% from the measured one, and a soft crystal's coefficients, or those whose electrons' and atoms' parts largely cancel, can be much further off."}, "notes": ["The coefficients are the independent ones of one domain, in Voigt's notation, with x along a and y in the plane of a and b. e is for a held strain, and d for a free crystal.", "The values leave out spin–orbit coupling.", "The remaining notes are on the crystal's structure and ground state.", "Without spin–orbit coupling, a narrow gap in r²SCAN+rVV10 of a compound of Sb, Te, Hg or Tl can be too wide as well as too narrow."], "caution": "Some of these results are doubtful; see the notes after them.", "structure": {"cell": {"a": 4.162, "b": 7.181, "c": 6.779}, "sites": [["Hg", "2a", 0, 0.0849, 0], ["Cd", "2a", 0, 0.4175, 0.4984], ["S", "2a", 0, 0.0847, 0.6223], ["S", "2a", 0, 0.4205, 0.1244]], "relaxed_in": "r²SCAN+rVV10", "starting_structure": "a calculated one from the Alexandria database"}, "values": {"largest_longitudinal_e_C_per_m2": 0.62, "largest_longitudinal_d_pC_per_N": 14.6, "largest_shear_d_pC_per_N": 25.0, "size_of_hydrostatic_d_pC_per_N": 1.0, "largest_longitudinal_g_mV_m_per_N": 105, "largest_thickness_coupling_k2_percent": 3.2, "largest_shear_thickness_coupling_k2_percent": 8.1, "largest_clamped_film_e31f_C_per_m2": 0.71, "largest_harvesting_figure_GPa": 3.9, "e_C_per_m2": {"e15": 0.31, "e24": 0.28, "e31": 0.39, "e32": 0.36, "e33": -0.62}, "d_pC_per_N": {"d15": 25.0, "d24": 23.5, "d31": 8.5, "d32": 7.1, "d33": -14.6}, "elastic_constants_GPa": {"C11": 83.1, "C12": 55.4, "C13": 48.6, "C22": 81.5, "C23": 47.6, "C33": 93.8, "C44": 12.1, "C55": 12.5, "C66": 13.6}}, "ground_state": {"method": "r²SCAN+rVV10", "program": "dft", "energy_above_hull_meV_per_atom": 25, "magnetic_order": "none"}, "notes_on_the_results": {"notes": ["The longitudinal e is largest in size along c, at −0.62 C/m². Of that, +0.83 comes from the electrons with the atoms held, and −1.45 from the atoms' shifts, to which the vibration at 194 cm⁻¹ (85% S, by kinetic energy) gives −1.22.", "A plate's most nearly longitudinal thickness vibration has a coupling k² of up to 3.2%, with the plate's normal along c. Along it, the static permittivity with the cell held is 14.1, and the stiffness against stretching is 94 GPa. A shear thickness vibration's k² is up to 8.1%, with the normal along (x, y, z) = (0.52, 0.00, 0.86).", "In a film that its substrate holds in the plane, the transverse coefficient e₃₁,f, which is the charge on its faces for a stretch in the plane, is up to 0.71 C/m² in size, with the film's normal along c. The harvesting figure e₃₁,f²/ε is up to 3.9 GPa, with the normal along c, where the film's relative permittivity is 14.5.", "In size, the largest longitudinal d is 14.6 pC/N, along c. The largest voltage coefficient g of a plate with electrodes on its faces, which is d over the free crystal's permittivity, both along its normal, is 105 mV m/N, along c. The largest shear coefficient of any cut is 25.0 pC/N in size, with the field along a, and the shear in a plane that contains the field. The hydrostatic coefficient, which is the polarisation that an equal pressure on all sides gives, is 1.0 pC/N in size. For a field along the polar axis, in whichever sense gives the larger result, the least of the three principal strain coefficients is −8.5 pC/N.", "The lowest vibration at Γ, at 19 cm⁻¹, is too near zero to tell whether the crystal would distort."]}, "run_times": {"this_property": ["r²SCAN+rVV10 finite-difference Γ-point phonons with their ground state (8 atoms, 180 k-points): 3.8 min on 16 vCPUs (AMD EPYC).", "r²SCAN DFPT permittivity and Born charges with their ground state (8 atoms, 180 k-points, 768-point k-mesh for the field's response in a reduced basis): 1.7 min on 16 vCPUs (AMD EPYC).", "r²SCAN+rVV10 single point with Berry-phase polarisation, 7 runs (8 atoms, 539 k-points): 21 to 95 s each on 16 vCPUs, summing to 5.3 min.", "Together these used 2.9 vCPU-hours."]}}